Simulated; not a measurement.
{"formula": "AgBr", "space_group": "Fm-3m", "property": "phonon spectrum", "method": {"name": "harmonic phonons by finite displacements in r²SCAN", "program": "The DFT code for the forces and phonopy 4.13 for the interpolation, with our own scripts for the force constants and sums", "known_error": "In our tests of r²SCAN on insulators without moments, the highest optical frequency at Γ, without any longitudinal shift, was typically 1.3% from the measured one (91 crystals) and the entropy at 298 K 1.2% (62), with nine in ten within about 6 and 4%, but one soft polar mode was 30% too low."}, "notes": ["The force constants are from frozen waves at 11 distinct wavevectors, on a superlattice that is at least 20 Å across.", "The LO–TO splitting is from Born charges and ε∞ found by perturbation theory with r²SCAN.", "The optical frequencies at Γ are without the shift of the longitudinal modes.", "The sums over the modes are given whether or not the crystal survives to each temperature, and leave out anharmonicity and thermal expansion.", "An instability between the calculated wavevectors could be missed, as could a weak one to a uniform strain.", "The Debye temperature is that of a Debye spectrum with the same mean frequency, and can lie far from the usual one, which rests on the sound waves.", "The dispersion's lines are in the reciprocal axes of the conventional cell, and run from Γ up to the wave that doubles the primitive cell. A point with * is interpolated, which is least sure for the lowest branches, and can make a real mode imaginary. At ζ = 0 the longitudinal modes have their shift for that direction.", "The remaining notes are on the crystal's structure and ground state.", "r²SCAN puts Cu's and Ag's filled d levels too high, so such a compound's gap is typically 1 to 2 eV too narrow, and can close."], "structure": {"cell": {"a": 5.785}, "sites": [["Ag", "4a", 0, 0, 0], ["Br", "4b", 0.5, 0.5, 0.5]], "relaxed_in": "r²SCAN", "starting_structure": "a calculated one from the Materials Project"}, "values": {"has_imaginary_modes": false, "highest_frequency_cm-1": 130, "optical_frequencies_at_gamma_cm-1": [83, 83, 83], "highest_longitudinal_frequency_at_gamma_cm-1": 127, "frequencies_at_zone_boundary_cm-1": {"X": [30, 30, 45, 106, 106, 129], "L": [44, 44, 62, 62, 93, 130]}, "dispersion_cm-1": {"(ζ, 0, 0)": {"ζ = 0": [0, 0, 0, 83, 83, 127], "ζ = 1/4*": [14, 14, 45, 86, 86, 120], "ζ = 1/2": [24, 24, 76, 95, 95, 109], "ζ = 3/4*": [29, 29, 62, 103, 103, 121], "ζ = 1": [30, 30, 45, 106, 106, 129]}, "(ζ, ζ, 0)": {"ζ = 0": [0, 0, 0, 83, 83, 127], "ζ = 1/4": [20, 29, 56, 72, 90, 125], "ζ = 1/2": [34, 46, 62, 83, 108, 118], "ζ = 3/4": [40, 43, 62, 91, 114, 123], "ζ = 1": [30, 30, 45, 106, 106, 129]}, "(ζ, ζ, ζ)": {"ζ = 0": [0, 0, 0, 83, 83, 127], "ζ = 1/8*": [17, 17, 35, 81, 81, 128], "ζ = 1/4*": [32, 32, 65, 75, 75, 130], "ζ = 3/8*": [41, 41, 66, 66, 86, 130], "ζ = 1/2": [44, 44, 62, 62, 93, 130]}}, "density_of_states": {"bin_width_cm-1": 10, "percent_of_modes": [0, 1, 4, 11, 14, 7, 10, 9, 11, 7, 6, 5, 14]}, "mean_frequency_cm-1": 75, "mean_frequency_by_element_cm-1": {"Ag": 63, "Br": 87}, "debye_temperature_of_the_mean_frequency_K": 144, "widest_gap_cm-1": 0, "zero_point_energy_meV_per_atom": 14.0, "vibrational_free_energy_meV_per_atom": {"50 K": 11, "100 K": 1, "200 K": -37, "298 K": -86, "600 K": -282, "1000 K": -602}, "vibrational_entropy_J_per_K_mol_atoms": {"50 K": 13.1, "100 K": 27.0, "200 K": 43.3, "298 K": 53.1, "600 K": 70.4, "1000 K": 83.1}, "isochoric_heat_capacity_J_per_K_mol_atoms": {"50 K": 17.0, "100 K": 22.4, "200 K": 24.2, "298 K": 24.6, "600 K": 24.9, "1000 K": 24.9}, "isochoric_specific_heat_at_298_K_J_per_g_K": 0.262, "mean_on_site_force_constant_N_per_m": {"Ag": 29, "Br": 41}, "rms_displacement_along_one_axis_at_298_K_Å": {"Ag": 0.177, "Br": 0.163}, "rms_displacement_along_one_axis_at_0_K_Å": {"Ag": 0.055, "Br": 0.055}}, "measured": ["The measured heat capacity is 26.2 J/(K·mol of atoms), at 298 K, from a thermochemical table (quoted by the CRC Handbook of Chemistry and Physics, 2000).", "The measured standard entropy is 53.55 J/(K·mol of atoms), at 298 K, from a thermochemical table (quoted by the CRC Handbook of Chemistry and Physics, 2000).", "The measured highest zone-centre phonon that isn't an LO mode is 85 cm⁻¹, at 25 K, from reflection spectra, on a bulk crystal (Strimer and co-authors).", "A measured heat capacity is at constant pressure, and so tends to lie above one at constant volume. It also includes any share of the spins and of the conduction electrons.", "A measured entropy includes any share of the spins and of the conduction electrons, and what expansion adds, which a value at a fixed volume leaves out.", "A measured frequency includes anharmonicity, which a harmonic one leaves out, and a mode that the measurement doesn't see can lie higher.", "Measured: Debye temperature 137 K (NaCl type, from elastic constants).", "Measured: Debye temperature 150 K.", "Measured: Debye temperature 144 K.", "Measured: heat capacity 52.4 J/(mol K) (298.15 K, evaluated compilation).", "Measured: heat capacity 52.52 J/(mol K) (rock salt, single crystal, 300 K).", "Measured: standard entropy 25.6 cal/(mol K) (NaCl type, 298 K).", "Measured: standard entropy 107 J/(mol K) (cubic, 298 K).", "Measured: standard entropy 107.1 J/(mol K) (bromargyrite, 298 K).", "Measured: zone-centre LO phonon 138 cm⁻¹ (NaCl type).", "Measured: zone-centre LO phonon 17 meV, or 137 cm⁻¹ (low temperature)."], "ground_state": {"method": "r²SCAN", "program": "dft", "energy_above_hull_meV_per_atom": 0, "magnetic_order": "none"}, "notes_on_the_results": {"notes": ["The zone's boundary is listed only where a wave doubles the cell. The softest mode there has 75% of its kinetic energy on Ag and 25% on Br, and moves the atoms mostly across the wavevector. Ag moves furthest.", "The spectrum has no gap wider than 6 cm⁻¹.", "The remaining notes are on the crystal's structure and ground state.", "The crystal's relaxation began in space group P2_1/m with 4 atoms in the primitive cell, and ended within 0.03 Å of the higher symmetry of space group Fm-3m."]}, "run_times": {"this_property": ["r²SCAN single point, 9 runs: from 4 s (2 atoms, 8×8×8 k-mesh) to 20 s (8 atoms, 128 k-points) on 4 vCPUs (AMD EPYC), summing to 1.8 min.", "r²SCAN single point, 8 runs (16 atoms, 64 k-points): 11 to 15 s each on 16 vCPUs, summing to 1.9 min.", "r²SCAN DFPT permittivity and Born charges with their ground state (2 atoms, 6×6×6 k-mesh, further k-points of its own for the field's response): 8 s on 4 vCPUs (AMD EPYC).", "phonopy, phonon spectrum and thermal properties from given force constants (2 atoms): 2 s on 4 vCPUs (Intel Xeon).", "phonopy, phonon density of states from given force constants (2 atoms): 2 s on 4 vCPUs (Intel Xeon).", "phonopy, phonon dispersion from given force constants (2 atoms): 2 s on 4 vCPUs (Intel Xeon).", "Together these used 38 vCPU-minutes."]}}